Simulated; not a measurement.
{"formula": "Zn2CrN3", "space_group": "Cmc2_1", "property": "magnetic ground state among collinear orders", "method": {"name": "r²SCAN", "program": "dft", "known_error": "On metals of V to Ni other than oxides and halides in our tests, it told rightly whether a magnet has a net moment or is an antiferromagnet in 82 of 96, made strong magnets' net moments 14% too large on average, and gave moments to 13 of 22 that have no magnetic order. Its competing phases and elements may have used one too. Put on one zero, their energies agreed within 0.13 meV per atom in nine of ten, but about one magnetic run in fifty ended in another state."}, "notes": ["The moments are spins alone, and a site's is that within a sphere whose radius is about 0.4 of its atom's shortest bond.", "A label such as N1 counts that element's sites, in the structure's order.", "The polarisation is averaged over about 0.1 eV.", "r²SCAN can give a metal moments that are too large, or that the real one lacks, and can choose the wrong order."], "caution": "Some of these results are doubtful; see the notes after them.", "structure": {"cell": {"a": 9.479, "b": 5.532, "c": 5.164}, "sites": [["Zn", "8b", 0.1638, 0.1659, 0], ["Cr", "4a", 0, 0.3333, 0.4866], ["N", "4a", 0, 0.3598, 0.8442], ["N", "8b", 0.1535, 0.183, 0.3928]], "relaxed_in": "r²SCAN", "starting_structure": "a calculated one from the Materials Project"}, "values": {"magnetic_order": "ferromagnetic", "kind_of_order_is_decided_in_this_method": true, "net_moment_μB_per_formula_unit": 1.0, "magnetisation_T": 0.17, "site_moments_μB": {"Cr": 0.94, "N1": -0.06, "N2": -0.07}, "spin_polarisation_at_fermi_level_percent": 100, "whole_band_gap_of_the_insulating_spin_eV": 1.99, "list_of_orders": [{"order": "parallel spins", "energy_meV_per_magnetic_atom": 0}, {"order": "spins opposed in none of the Cr–Cr pairs at 3.17 Å, none at 4.50 Å and half at 5.48 Å", "energy_meV_per_magnetic_atom": 16.4}, {"order": "spins opposed in none of the Cr–Cr pairs at 3.17 Å, all at 4.50 Å and half at 5.48 Å", "energy_meV_per_magnetic_atom": 21}, {"order": "spins opposed in none of the Cr–Cr pairs at 3.17 Å, none at 4.50 Å and all at 5.48 Å", "energy_meV_per_magnetic_atom": 31}, {"order": "spins opposed in all of the Cr–Cr pairs at 3.17 Å, all at 4.50 Å and half at 5.48 Å (0.7 μB on Cr)", "energy_meV_per_magnetic_atom": 62}]}, "ground_state": {"method": "r²SCAN", "program": "dft", "energy_above_hull_meV_per_atom": 42}, "notes_on_the_results": {"notes": ["By their coarse meshes of k-points, the list's energies can be several meV off.", "This is the lowest state found from 16 collinear starts. The list's distances and energies, per Cr, are from rougher runs with fewer k-points, on the structure relaxed from parallel spins. With the two compared states relaxed and with the full k-points, the best other state of short period lies 18.2 meV per Cr higher. An order that turns over less often, as with two layers up and two down, lies closer to parallel spins, at +15.4 meV per Cr with the full k-points, but isn't counted as the best other state. The list leaves out further states, from +45 up.", "It is a half-metal, with its gap in the minority spin.", "The ground state's bands, in r²SCAN, touch or overlap only slightly, and that functional can close a real gap."]}}